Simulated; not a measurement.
{"formula": "HgCd7Te8", "space_group": "F-43m", "property": "lattice thermal conductivity", "of": {"temperature_K": 300}, "method": {"name": "the phonons' Boltzmann equation with three-phonon, four-phonon and isotope scattering, and wave-like tunnelling between branches, on forces from r²SCAN+rVV10", "program": "The DFT code, phono3py 4.13 and FourPhonon 1.3, with our own scripts for the force constants", "known_error": "In our test of r²SCAN near 300 K on 44 crystals that are bonded in three dimensions, it lay typically 13% above single crystals' measured values and 50% above polycrystals', and one in ten was off by a factor of 2."}, "notes": ["The conductivity is the ordered model's. Scattering by disorder is left out, so the disordered alloy's may be several times lower, above all where it mixes unlike masses.", "The conductivity is a mean over directions, for the perfect lattice as it is at 0 K, whether or not that survives to this temperature.", "The force constants were fitted to the forces in 54 randomly displaced supercells, with Born charges found by perturbation theory with r²SCAN.", "The strongest bonds set the cubic forces' share, which says little of a loosely held atom.", "The carriers' medians are weighted by the heat that each mode carries, and that of the free path needn't be the product of the other two. These medians follow whichever modes still carry the heat, so more scattering can raise them.", "Branches are counted from the lowest at each wavevector.", "The phonons' mesh has 343 wavevectors, and a listed mode's share of the heat is that of all its equivalent wavevectors together. The modes nearest Γ also stand for the longer waves that the mesh misses, so their shares, and those of the lowest frequencies, depend on the mesh. The four-phonon rates are sampled at random, so the lifetime and share of a mode that is scattered mostly that way can be far off.", "Tunnelling between branches is in the conductivity, and is left out of the shares of the heat and of the medians. Tunnelling isn't calculated again for any figure in grains, with one isotope or without four-phonon scattering.", "The grains' walls are taken to scatter every phonon.", "This cell is nearly made up of copies of a smaller one, whose branches it folds together, so tunnelling's share isn't settled. In our test, on structures that a learned potential relaxed and with its forces, practically pure MgO, Si and AlN in cells of 16 to 64 atoms got 11 to 25% less conductivity than in their own cells, and up to 22% of it counted as tunnelling, against under 1%.", "Wavevectors q are in the reciprocal axes of the conventional cell.", "The values leave out spin–orbit coupling.", "The remaining notes are on the crystal's structure and ground state.", "Without spin–orbit coupling, a narrow gap in r²SCAN+rVV10 of a compound of Sb, Te, Hg or Tl can be too wide as well as too narrow.", "With spin–orbit coupling a gap in r²SCAN+rVV10 is usually too narrow, so it needn't be nearer the real one than the gap without."], "caution": "The crystal's structure or ground state is in some doubt; see the notes after the results.", "values": {"conductivity_W_per_m_K": 1.8, "isotopically_pure_conductivity_W_per_m_K": 1.8, "conductivity_in_100_nm_grains_W_per_m_K": 1.2, "lattice_thermal_diffusivity_mm2_per_s": 1.5, "isochoric_heat_capacity_MJ_per_m3_K": 1.17, "heat_carriers": {"median_free_path_nm": 35, "median_speed_km_per_s": 1.3, "median_lifetime_ps": 19, "percent_of_heat_capacity_that_carries_half_the_heat": 1.2}, "frequency_below_which_heat_is_carried_cm-1": {"50%": 27, "90%": 63}, "percent_of_heat_by_frequency_cm-1": {"0 to 10": 12, "10 to 20": 25, "20 to 30": 16, "30 to 40": 20, "40 to 50": 12, "50 to 60": 3, "60 to 70": 4, "70 to 80": 2, "80 to 90": 3, "over 90": 3}, "percent_of_heat_by_branch": {"1": 20, "2": 20, "3": 3, "4": 3, "5": 6, "6": 2, "7 to 48": 46}, "modes_that_carry_the_most_heat": [{"branch": 1, "at": "q = (1/7, 1/7, 1/7)", "equivalent_wavevectors": 8, "frequency_cm-1": 8, "speed_km_per_s": 1.2, "lifetime_ps": 200, "percent_of_heat": 6.0}, {"branch": 2, "at": "q = (1/7, 1/7, 1/7)", "equivalent_wavevectors": 8, "frequency_cm-1": 8, "speed_km_per_s": 1.2, "lifetime_ps": 200, "percent_of_heat": 6.0}, {"branch": 5, "at": "q = (1/7, 1/7, 1/7)", "equivalent_wavevectors": 8, "frequency_cm-1": 21, "speed_km_per_s": 2.9, "lifetime_ps": 35, "percent_of_heat": 5.7}, {"branch": 14, "at": "q = (3/7, 1/7, 1/7)", "equivalent_wavevectors": 24, "frequency_cm-1": 38, "speed_km_per_s": 2.6, "lifetime_ps": 21, "percent_of_heat": 5.7}, {"branch": 2, "at": "q = (3/7, 1/7, 1/7)", "equivalent_wavevectors": 24, "frequency_cm-1": 17, "speed_km_per_s": 1.3, "lifetime_ps": 62, "percent_of_heat": 4.6}, {"branch": 2, "at": "q = (2/7, 0, 0)", "equivalent_wavevectors": 6, "frequency_cm-1": 12, "speed_km_per_s": 1.5, "lifetime_ps": 140, "percent_of_heat": 4.5}, {"branch": 1, "at": "q = (2/7, 0, 0)", "equivalent_wavevectors": 6, "frequency_cm-1": 12, "speed_km_per_s": 1.5, "lifetime_ps": 140, "percent_of_heat": 4.5}, {"branch": 1, "at": "q = (3/7, 1/7, 1/7)", "equivalent_wavevectors": 24, "frequency_cm-1": 17, "speed_km_per_s": 1.2, "lifetime_ps": 57, "percent_of_heat": 3.3}], "heat_capacity_weighted_anharmonic_linewidth_percent_of_frequency": 3.4, "cubic_forces_at_classical_thermal_displacements_percent_of_harmonic": 26, "four_phonon_percent_of_heat_carrying_phonons_scattering": 32, "tunnelling_percent_of_conductivity": null}, "structure": {"cell": {"a": 13.037}, "sites": [["Hg", "4a", 0, 0, 0], ["Cd", "4b", 0.5, 0.5, 0.5], ["Cd", "24g", 0.0003, 0.25, 0.25], ["Te", "16e", 0.375, 0.375, 0.375], ["Te", "16e", 0.8747, 0.8747, 0.8747]], "relaxed_in": "r²SCAN+rVV10", "starting_structure": "an ordered model of a disordered alloy, made by putting other elements into a structure from the Materials Project or the Crystallography Open Database and relaxing it with the learned potential PET-OMat"}, "ground_state": {"method": "r²SCAN+rVV10", "program": "dft", "energy_above_hull_meV_per_atom": 2, "magnetic_order": "none"}, "notes_on_the_results": {"notes": ["The conductivity would be 59% higher without four-phonon scattering, and 1% lower in the relaxation-time approximation.", "Our own correction for the longest sound waves, which phono3py's mesh samples poorly, gives 13% of the conductivity.", "A separate calculation of its harmonic spectrum, by frozen waves, found no imaginary mode at its own wavevectors.", "The remaining notes are on the crystal's structure and ground state.", "The ground state's band edges weren't searched for again with spin–orbit coupling, so its gap with that may be too wide."]}, "run_times": {"this_property": ["Drawing of randomly displaced supercells: 1 s on 4 vCPUs (AMD EPYC).", "r²SCAN+rVV10 single point, 58 runs: from 13 s (64 atoms, 2 k-points) to 84 s (80 atoms, 9 k-points) on 16 vCPUs, summing to 26 min.", "r²SCAN DFPT permittivity and Born charges with their ground state (16 atoms, 4×4×4 k-mesh, 4×4×4 k-mesh for the density and further k-points of its own for the field's response): 86 s on 16 vCPUs (AMD EPYC).", "phono3py and FourPhonon, phonon Boltzmann transport with three-phonon scattering and randomly sampled four-phonon processes, after a fit of force constants to given forces (16 atoms, 343 three-phonon q-points): 43 s on 16 vCPUs (Intel Xeon).", "Together these used 7.6 vCPU-hours."]}}